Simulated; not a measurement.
{"formula": "Ba2MgIn2Bi4", "space_group": "C2/m", "property": "plasma frequency and Fermi velocity", "method": {"name": "r²SCAN+rVV10", "program": "The DFT code and BoltzTraP2 26.3.1", "known_error": "In our tests on 28 metals, its plasma frequencies missed the measured ones by 13% in the median and were mostly too high, most of all in the magnets Fe and FeSn, at 1.7 and 2.6 times the measured."}, "notes": ["BoltzTraP2 interpolated the bands from 221 irreducible k-points. The sums over the Fermi surface are at 300 K, without spin–orbit coupling. The plasma frequency is Drude's, unscreened. All electrons are taken to have one mean free path λ, which isn't calculated. Correlations that make electrons heavier are left out."], "values": {"plasma_frequency_eV": 3.45, "rms_fermi_velocity_1e5_m_per_s": 7.78, "resistivity_times_mean_free_path_1e-16_ohm_m2": 35.8, "lowest_plasma_frequency_eV": 1.1, "highest_plasma_frequency_eV": 4.21, "resistivity_times_mean_free_path_along_best_axis_1e-16_ohm_m2": 22.5, "resistivity_times_mean_free_path_along_worst_axis_1e-16_ohm_m2": 207}, "structure": {"cell": {"a": 17.129, "b": 5.218, "c": 7.186, "beta": 110.75}, "sites": [["Ba", "4i", 0.1325, 0, 0.6167], ["Mg", "2a", 0, 0, 0], ["In", "4i", 0.3356, 0, 0.0021], ["Bi", "4i", 0.2014, 0, 0.2081], ["Bi", "4i", 0.4886, 0, 0.7321]], "relaxed_in": "r²SCAN+rVV10", "starting_structure": "a calculated one from the Alexandria database"}, "ground_state": {"method": "r²SCAN+rVV10", "program": "dft", "energy_above_hull_meV_per_atom": 45, "magnetic_order": "none"}, "notes_on_the_results": {"notes": ["The plasma frequency is 4.21 eV along b, 4.08 along c and 1.10 normal to the bc plane, with a root mean square of 3.45. On their own k-mesh, these sums have 0.25 states per eV and atom at the Fermi level.", "The resistivity times λ is 22.5 × 10⁻¹⁶ Ω m² along b, 29.0 along c and 207 normal to the bc plane, with a harmonic mean of 35.8."]}, "run_times": {"this_property": ["r²SCAN+rVV10 single point with band energies, 3 runs (9 atoms, 160 k-points): from 11 s (bands at 70 k-points) to 25 s (bands at 221 k-points) on 16 vCPUs (AMD EPYC), summing to 58 s.", "BoltzTraP2, band interpolation and Boltzmann transport, 2 runs (9 atoms, 4 bands): 5 s (70 irreducible k-points) and 6 s (221 irreducible k-points) on 4 vCPUs (AMD EPYC).", "Together these used 16 vCPU-minutes."]}}